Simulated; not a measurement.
{"formula": "Sr2YSbO6", "space_group": "P2_1/c", "property": "point defect", "of": {"defect": "Mn on Sb's site"}, "method": {"name": "HSE06 supercell at one k-point, with the atoms held where r²SCAN left them after a search in PBEsol, and corrected for its size", "program": "VASP 6.6.1, with our DFT code for the band gap and the permittivities, and pydefect 0.10.1 for the correction", "known_error": "Twelve levels of V to Ni in five semiconductors, none an oxide or halide, lay 0.2 eV too near the valence band on average and up to 0.75."}, "notes": ["Charges from +2 to −4 were calculated, in a supercell of 80 atoms whose images lie 11.6 Å apart. There, at one mean-value k-point, away from Γ, VASP relaxed 45 defect structures with PBEsol, and then, with r²SCAN, the best at each charge that the defect held. A relaxation stops, often at its first step in the second functional, once it is predicted to gain under 4 meV more in the first or 8 meV in the second, and that gain is counted. One that runs out of steps may have up to 50 meV left. The size correction (after Kumagai and Oba) uses a static permittivity of 15.4 to 17.5 by axis.", "VASP then ran HSE06 on seven of the defect's structures and on the perfect cell, with the atoms held. Those are the states that were stable in r²SCAN or might become so, with any other spin that lay lowest in PBEsol but that neither of the two could hold, and the hybrid hasn't tested any other charge. The valence-band top is the perfect cell's highest level, moved by r²SCAN's step from its k-point to the true top, and the gap of 5.8 eV is HSE06's by our DFT code. These values leave out spin–orbit coupling, which hardly changes the ground state's gap.", "Only the nearest neighbours are listed, so longer bonds may be left out.", "The remaining notes are on the crystal's structure and ground state.", "The gap in r²SCAN is typically 20 to 30% too narrow, by our tests."], "caution": "Some of these results are doubtful; see the notes after them.", "values": {"host_band_gap_eV": 5.77, "stable_charges": [1, 0, -1, -2, -3], "transition_levels": [{"charges": "+1/0", "above_valence_band_eV": 0.45, "below_conduction_band_eV": 5.32}, {"charges": "0/-1", "above_valence_band_eV": 0.86, "below_conduction_band_eV": 4.91}, {"charges": "-1/-2", "above_valence_band_eV": 3.59, "below_conduction_band_eV": 2.18}, {"charges": "-2/-3", "above_valence_band_eV": 4.55, "below_conduction_band_eV": 1.22}]}, "structure": {"cell": {"a": 5.814, "b": 5.865, "c": 10.07, "beta": 125.03}, "sites": [["Sr", "4e", 0.2583, 0.0328, 0.7505], ["Y", "2a", 0, 0, 0], ["Sb", "2d", 0.5, 0, 0.5], ["O", "4e", 0.1893, 0.0201, 0.2651], ["O", "4e", 0.2683, 0.7008, 0.039], ["O", "4e", 0.3438, 0.228, 0.0414]], "relaxed_in": "r²SCAN", "starting_structure": "a calculated one from the Materials Project"}, "ground_state": {"method": "r²SCAN", "program": "our DFT code", "energy_above_hull_meV_per_atom": 0, "magnetic_order": "none"}, "notes_on_the_results": {"notes": ["As the Fermi level rises through the gap, the defect's charge goes from +1 to 0, then −1, then −2, then −3. (+1/0) lies 0.45 eV above the valence-band top and 5.32 eV below the conduction-band bottom. (0/−1) lies 0.86 eV above the valence-band top and 4.91 eV below the conduction-band bottom. (−1/−2) lies 3.59 eV above the valence-band top and 2.18 eV below the conduction-band bottom. (−2/−3) lies 4.55 eV above the valence-band top and 1.22 eV below the conduction-band bottom.", "Counting from the valence-band top, the study from r²SCAN's energies, in the same gap, has (+1/0) at 0.93 eV; (0/−1) at 1.26 eV; (−1/−2) at 4.27 eV; (−2/−3) at 4.98 eV.", "At a charge of +1, with three unpaired electrons and 62% of the atoms' spin on one Mn, it has 6 O at 1.86 to 1.90 Å, where Sb had 6 O at 1.99 Å. At a charge of 0, with four unpaired electrons and 75% of the atoms' spin on one Mn, it has 6 O at 1.92 Å, where Sb had 6 O at 1.99 Å. At a charge of −1, with three unpaired electrons and 95% of the atoms' spin on one Mn, it has 6 O at 1.94 Å, where Sb had 6 O at 1.99 Å. At a charge of −2, with four unpaired electrons and 95% of the atoms' spin on one Mn, it has 6 O at 1.96 to 2.15 Å, where Sb had 6 O at 1.99 Å. At a charge of −3, with five unpaired electrons and 94% of the atoms' spin on one Mn, it has 6 O at 2.15 Å, where Sb had 6 O at 1.99 Å.", "At a charge of −3 and −4 at least one starting structure didn't settle, or rearranged the whole cell, and is left out. Where Mn has a partly filled d or f shell, its levels are less sure, since its structures and spins come from semilocal functionals, and a hybrid too can misplace such a shell.", "In r²SCAN another spin lay about as low at a charge of +1 and 0. The hybrid may not have been run with that spin, so such a charge may be more stable than it seems here.", "In the study in r²SCAN, the last electron at a charge of −3 is bound hardly more deeply, if at all, than one that traps itself in the perfect crystal, which gains 0.75 eV with its self-interaction avoided. So it may belong or pass to the host, and that charge may not be stable. HSE06 often makes so wide a gap too narrow, by a few tenths of an eV or, in the widest, by over 2 eV, so levels may lie further from one edge or both than is given, and one just inside the true gap may be missed.", "The remaining notes are on the crystal's structure and ground state.", "Learned potentials relaxed some other structures of this formula and put them higher, and DFT didn't calculate them, so one may still be lower."]}, "run_times": {"this_property": ["Our DFT code, r²SCAN single point (20 atoms, 36 k-points): 12 s on 4 vCPUs (AMD EPYC).", "Our DFT code, HSE06 single point with band energies (20 atoms, 24 k-points, bands at 4 k-points): 97 s on 16 vCPUs (AMD EPYC).", "Our DFT code, r²SCAN single point with band energies (20 atoms, 64 k-points, bands at 4 k-points): 16 s on 4 vCPUs (AMD EPYC).", "Our DFT code, r²SCAN DFPT Γ-point phonons, permittivity and Born charges with their ground state (20 atoms, 36 k-points, further k-points of its own for the field's response): 40 s on 16 vCPUs (AMD EPYC).", "pydefect, finite-size charge corrections, 48 runs: 1 to 4 s each on 4 vCPUs, summing to 1.9 min.", "Its runs, timed or not, include those on the perfect crystal, and the semilocal search for the defect's structures."]}}